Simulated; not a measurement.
{"formula": "TcP3", "space_group": "Pnma", "property": "dielectric response", "method": {"name": "r²SCAN perturbation theory, at 0 K", "program": "dft"}, "notes": ["In our tests on crystals that have gaps under 1.5 eV and no Pb or Bi, the electronic permittivity was up to 40% off.", "The indices and the reflectance, at normal incidence, hold well below the gap and above the vibrations, and the polarisability is by Clausius and Mossotti's relation. A single permittivity is a mean over directions, and the single index and the reflectance follow from the mean electronic permittivity. The principal indices are listed lowest first, and the birefringence is their spread.", "Tensors have x along a and y in the plane of a and b, and a Born tensor is that of the atom at its site's listed position, with a row for each direction of the field. An element's sites are numbered in the structure's order.", "The listed frequencies are harmonic, at Γ and transverse, with each degenerate set given once. Stability away from Γ wasn't calculated."], "caution": "Some of these results are doubtful; see the notes after them.", "structure": {"cell": {"a": 15.386, "b": 3.118, "c": 5.14}, "sites": [["Tc", "4c", 0.1504, 0.25, 0.1501], ["P", "4c", 0.0127, 0.25, 0.3531], ["P", "4c", 0.2934, 0.25, 0.9788], ["P", "4c", 0.3817, 0.25, 0.322]], "relaxed_in": "r²SCAN", "starting_structure": "a calculated one from the Materials Project"}, "values": {"static_permittivity": 30.2, "electronic_permittivity": 18.7, "ionic_permittivity": 11.5, "refractive_index": 4.32, "principal_refractive_indices": [4.176, 4.299, 4.494], "birefringence": 0.318, "reflectance_below_the_gap": 0.39, "electronic_polarisability_Å3_per_formula_unit": 12.6, "static_permittivity_tensor": [[26.7, 0, 0], [0, 37.5, 0], [0, 0, 26.4]], "electronic_permittivity_tensor": [[20.2, 0, 0], [0, 17.4, 0], [0, 0, 18.5]], "born_charges_e": [{"site": "Tc", "mean": -6.93, "tensor": [[-5.8, 0, -0.84], [0, -7.9, 0], [0.03, 0, -7.1]]}, {"site": "P1", "mean": 1.26, "tensor": [[1.68, 0, -0.56], [0, 0.85, 0], [-0.79, 0, 1.24]]}, {"site": "P2", "mean": 3.12, "tensor": [[2.29, 0, -0.23], [0, 3.72, 0], [-0.89, 0, 3.34]]}, {"site": "P3", "mean": 2.56, "tensor": [[1.83, 0, -0.79], [0, 3.33, 0], [-0.53, 0, 2.52]]}], "infrared_active_frequencies_cm-1": [123, 176, 187, 233, 244, 257, 283, 290, 308, 326, 340, 382, 439, 444, 453, 499, 510], "permittivity_that_each_adds": [0.01, 0.06, 0.05, 5.67, 0.01, 0.69, 0.69, 0.97, 1.21, 0.6, 0.33, 0.95, 0.18, 0.07, 0.0, 0.03, 0.01], "other_optical_frequencies_cm-1": [84, 101, 105, 152, 166, 186, 195, 201, 210, 220, 229, 245, 265, 297, 304, 309, 341, 348, 385, 440, 440, 440, 466, 484, 491, 503, 543, 548], "highest_polar_longitudinal_frequency_cm-1": 511}, "ground_state": {"method": "r²SCAN", "program": "dft", "energy_above_hull_meV_per_atom": 0, "magnetic_order": "none"}, "notes_on_the_results": {"notes": ["The k-mesh may be coarse for the vibrations. It wasn't refined further, since a small error in their forces would change the static permittivity by under 4%.", "The least direct gap is only 0.52 eV in r²SCAN, whose gaps are usually too narrow, so the electronic permittivity and the figures that grow with it may be too large. In our tests r²SCAN's ε∞ was 7% above measurement in GaAs, but 29% in Cu₂O, whose band edge has d states.", "Of the 11.5 that the ions add to the mean permittivity, 5.67 comes from the vibration at 233 cm⁻¹ (kinetic energy 63% P and 37% Tc), 1.21 from that at 308 cm⁻¹ (69% P and 31% Tc) and 0.97 from that at 290 cm⁻¹ (92% P). The polar vibrations' mean frequency, weighted by what each adds and taken over inverse squares, is 262 cm⁻¹.", "The lowest optical vibration's kinetic energy is 59% Tc and 41% P, and the highest one's 98% P.", "The structure's symmetry forbids piezoelectricity.", "The remaining notes are on the crystal's structure and ground state.", "Learned potentials relaxed some other structures of this formula and put them higher, and DFT didn't calculate them, so one may still be lower.", "At its size, the gap in r²SCAN is typically 20 to 40% too narrow, by our tests, and can be under half the real one."], "on_the_method": {"known_error": "In our tests against measurements, in r²SCAN, electronic permittivities over 5, in transition metals' compounds, were typically 16% too high (12 crystals), and static ones from 20 to 40 were 16% off (20, mostly measured at room temperature)."}}, "run_times": {"this_property": ["r²SCAN DFPT Γ-point phonons, permittivity and Born charges with their ground state (16 atoms, 144 k-points, 486-point k-mesh for the density and further k-points of its own for the field's response): 4.0 min on 16 vCPUs (Intel Xeon)."]}}